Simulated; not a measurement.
{"formula": "K2C2O4·H2O", "space_group": "C2/c", "property": "electronic permittivity and Born charges", "method": {"name": "HSE06 perturbation theory, with the ions held, on the structure from r²SCAN", "program": "dft", "known_error": "In our tests of HSE06 on 19 crystals without moments, the electronic permittivity was typically 2% from the measured one, and at worst 35% too low, but no tested crystal was molecular or hydrogen-bonded."}, "notes": ["The indices and the reflectance, at normal incidence, hold well below the gap and above the vibrations, and the polarisability is by Clausius and Mossotti's relation. A single permittivity is a mean over directions, and the single index and the reflectance follow from the mean electronic permittivity. The principal indices are listed lowest first, and the birefringence is their spread.", "Tensors have x along a and y in the plane of a and b, and a Born tensor is that of the atom at its site's listed position, with a row for each direction of the field. An element's sites are numbered in the structure's order.", "The structure's stability wasn't tested in HSE06.", "The remaining notes are on the crystal's structure and ground state.", "The gap in r²SCAN is typically 20 to 30% too narrow, by our tests."], "structure": {"cell": {"a": 8.907, "b": 6.318, "c": 10.511, "beta": 109.75}, "sites": [["K", "8f", 0.1365, 0.1603, 0.1346], ["H", "8f", 0.0354, 0.4168, 0.691], ["C", "8f", 0.2302, 0.3244, 0.5523], ["O", "4e", 0, 0.4891, 0.25], ["O", "8f", 0.1167, 0.2665, 0.5904], ["O", "8f", 0.1857, 0.0139, 0.4084]], "relaxed_in": "r²SCAN", "starting_structure": "a calculated one from the Materials Project"}, "values": {"electronic_permittivity": 2.22, "refractive_index": 1.49, "principal_refractive_indices": [1.437, 1.486, 1.546], "birefringence": 0.11, "reflectance_below_the_gap": 0.039, "electronic_polarisability_Å3_per_formula_unit": 9.61, "electronic_permittivity_tensor": [[2.33, 0, -0.12], [0, 2.21, 0], [-0.12, 0, 2.12]], "born_charges_e": [{"site": "K", "mean": 1.18, "tensor": [[1.14, -0.1, 0.05], [-0.06, 1.2, 0.11], [0.04, 0.05, 1.19]]}, {"site": "H", "mean": 0.62, "tensor": [[0.8, -0.37, -0.4], [-0.25, 0.43, 0.2], [-0.35, 0.26, 0.65]]}, {"site": "C", "mean": 1.44, "tensor": [[2.04, 0.89, -0.27], [0.83, 1.48, 0.32], [-0.35, 0.31, 0.79]]}, {"site": "O1", "mean": -1.18, "tensor": [[-1.39, 0, 0.39], [0, -0.91, 0], [0.32, 0, -1.25]]}, {"site": "O2", "mean": -1.38, "tensor": [[-2.04, -0.13, 0.58], [-0.38, -1.05, 0.03], [0.44, -0.16, -1.05]]}, {"site": "O3", "mean": -1.27, "tensor": [[-1.25, -0.62, -0.14], [-0.33, -1.61, -0.35], [0.06, -0.25, -0.95]]}]}, "ground_state": {"method": "r²SCAN", "program": "dft", "energy_above_hull_meV_per_atom": 46, "magnetic_order": "none"}, "run_times": {"this_property": ["HSE06 single point (22 atoms, 15 k-points): 9 s on 16 vCPUs (AMD EPYC).", "HSE06 DFPT permittivity and Born charges with their ground state (22 atoms, 15 k-points, further k-points of its own for the field's response): 50 s on 16 vCPUs (AMD EPYC).", "Together these used 16 vCPU-minutes."]}}